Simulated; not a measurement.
{"formula": "CaY2Pd9", "space_group": "P4/mmm", "property": "orbital make-up of the electronic states", "method": {"name": "r²SCAN, with Löwdin's projections of the states", "program": "our DFT code", "known_error": "In our tests on 61 crystals, our DFT code and VASP agreed within 0.05 eV on a centre and 1 point on a share nine times in ten, but another choice of orbitals often changes a share by 10 to 60% of itself, and typically moves a centre by 0.1 eV, or by 0.3 for an early metal's d and 0.7 for a metal's p."}, "notes": ["Our DFT code projects the states on free atoms' orbitals, made orthogonal by Löwdin's method, and our own script averages over energy, so counts and shares are approximate.", "A shell's centre is the mean energy of the middle 80% of its filled states, over all its element's atoms, and its marks are the means around their 10% and 90% points. Its count includes its share of the bonds, so a formally empty shell has one too.", "Energies are from the Fermi level, and states are counted down to −12 eV, or −17 for Y 4d. A shell may have gaps between its marks, so its centre is a mean and needn't be a level. Weight in a distant band can pull a mark far out, and the centre too.", "Densities of states are of both spins, and are converged to about 5%, except beside narrow peaks and in dips. Those at the Fermi level are averaged over about 0.1 eV, so beside a steep edge they take in its tail.", "The rest of the states lies in shells that aren't named, such as most elements' outer s, or in no orbital, as between the atoms. Most metals' empty p shells aren't projected on, so their neighbours' counts and shares take in part of that weight.", "The empty d shell of Ca is projected on for the shares, and not for the counts.", "The d shells of Ca and Y are wide enough to take in part of the neighbours' states, so their weight in the filled states and at the Fermi level can be too high."], "structure": {"cell": {"a": 4.099, "c": 12.257}, "sites": [["Ca", "1a", 0, 0, 0], ["Y", "2g", 0, 0, 0.3323], ["Pd", "1c", 0.5, 0.5, 0], ["Pd", "2e", 0, 0.5, 0.5], ["Pd", "2h", 0.5, 0.5, 0.3341], ["Pd", "4i", 0, 0.5, 0.1685]], "relaxed_in": "r²SCAN", "starting_structure": "a calculated one from the Alexandria database"}, "values": {"filled_shells": {"Y 4d": {"electrons_per_atom": 2.0, "centre_eV": -2.78, "lower_mark_eV": -4.3, "upper_mark_eV": -0.6}, "Pd 4d": {"electrons_per_atom": 9.4, "centre_eV": -2.42, "lower_mark_eV": -3.9, "upper_mark_eV": -0.9}}, "states_at_the_fermi_level_per_eV_per_atom": 0.53, "mean_states_per_eV_per_atom_in_ranges_from_the_fermi_level": {"−1.5 to 0 eV": 1.22, "−0.3 to 0 eV": 0.89, "0 to 0.3 eV": 0.33, "0 to 1.5 eV": 0.19}, "shares_at_the_fermi_level_percent": {"Pd 4d": 60, "Y 4d": 12, "Ca 3d": 4, "the rest": 25}, "states_at_the_fermi_level_per_eV_per_atom_of_its_element": {"Ca 3d": 0.26, "Y 4d": 0.38, "Pd 4d": 0.42}}, "ground_state": {"method": "r²SCAN", "program": "our DFT code", "energy_above_hull_meV_per_atom": 18, "magnetic_order": "none"}, "notes_on_the_results": {"notes": ["Within 1.5 eV of the Fermi level the density of states, per eV and atom and averaged over about 0.1 eV, is highest (2.51) at the lower end of that range. Within 1.5 eV of the Fermi level it is lowest (0.067) at the upper end of that range."]}, "run_times": {"this_property": ["Our DFT code, r²SCAN single point with density of states, 2 runs (12 atoms, 243 k-points, 1,536-point k-mesh for the density of states): 42 to 60 s each on 16 vCPUs (Intel Xeon).", "Of these, the runs added for the analysis of the shells (methods run: r²SCAN) used 11 vCPU-minutes.", "Of these, the runs added for the analysis of the Fermi level (methods run: r²SCAN) used 16 vCPU-minutes.", "A calculation may also rest on runs that weren't added for it."]}}